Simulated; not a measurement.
{"formula": "CeMgS3", "space_group": "P2_1/m", "property": "electric field gradients and quadrupole couplings", "method": {"name": "r²SCAN", "program": "dft", "known_error": "In our tests on 74 crystals, 83 quadrupole couplings of various elements lay typically 10% from the measured ones, and within 25% four times in five, though small ones can be far off."}, "notes": ["The gradients are for atoms at rest. Vzz is the tensor's principal value of largest size. A coupling is the size of eQVzz/h, for the isotope's tabulated quadrupole moment Q (Stone, IAEA, INDC(NDS)-0833, 2021). A site's number counts its element's sites in the structure's order.", "Spin–orbit coupling is left out, which can move the gradients at and beside Ce. In our tests it moved some heavy elements' by next to nothing, and Bi's in Bi₂Se₃ by over half.", "The remaining notes are on the crystal's structure and ground state.", "r²SCAN leaves the 4f electron of trivalent Ce at the Fermi level, which can make an insulator a metal. A partly filled 4f shell has several states in r²SCAN, and a calculation can end in one that is up to 0.1 eV per atom above the lowest."], "caution": "Some of these results are doubtful; see the notes after them.", "values": {"sites": {"Ce": {"Vzz_1e21_V_per_m2": null}, "Mg": {"Vzz_1e21_V_per_m2": -0.71, "asymmetry": 0.23, "Vzz_axis": "towards a neighbouring S", "isotope": "25Mg", "quadrupole_coupling_size_MHz": 3.4, "highest_NQR_line_MHz": 1.01}, "S1": {"Vzz_1e21_V_per_m2": -0.89, "asymmetry": 0.92, "isotope": "33S", "quadrupole_coupling_size_MHz": 1.49, "highest_NQR_line_MHz": 0.844}, "S2": {"Vzz_1e21_V_per_m2": -3.15, "asymmetry": 0.04, "isotope": "33S", "quadrupole_coupling_size_MHz": 5.28, "highest_NQR_line_MHz": 2.64}, "S3": {"Vzz_1e21_V_per_m2": 1.97, "asymmetry": 0.73, "isotope": "33S", "quadrupole_coupling_size_MHz": 3.31, "highest_NQR_line_MHz": 1.8}}}, "structure": {"cell": {"a": 7.324, "b": 3.841, "c": 7.621, "beta": 96.2}, "sites": [["Ce", "2e", 0.1283, 0.25, 0.2709], ["Mg", "2e", 0.6376, 0.25, 0.1618], ["S", "2e", 0.1172, 0.25, 0.8801], ["S", "2e", 0.5975, 0.25, 0.8255], ["S", "2e", 0.8077, 0.25, 0.4698]], "relaxed_in": "r²SCAN", "starting_structure": "a calculated one from the Alexandria database"}, "ground_state": {"method": "r²SCAN", "program": "dft", "energy_above_hull_meV_per_atom": 74, "magnetic_order": "none"}, "notes_on_the_results": {"notes": ["In 10²¹ V/m², Vzz comes out as +7.73 (asymmetry 0.66) at Ce. That isn't given as a value, since the f shell may be partly filled, and this calculation can't be relied on for which of its orbitals are filled.", "Where the asymmetry is near 1, Vzz's sign and axis say little.", "The remaining notes are on the crystal's structure and ground state.", "In r²SCAN, a gap as narrow as this crystal's is often half the real one, or less.", "Its Ce comes out tetravalent, with no moment, which is doubtful in a compound without N, O, F or Cl: in our tests Ce was trivalent in all 30 such compounds that had a gap and a measured structure, though most of their formulas ask for that. So the real crystal, if it exists, may have moments on Ce, and then a narrower gap or none, whatever the method's usual error."]}, "run_times": {"this_property": ["r²SCAN single point with electric field gradients (10 atoms, 180 k-points): 43 s on 4 vCPUs (Intel Xeon)."]}}